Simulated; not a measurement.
{"formula": "Cu2AgAu2", "space_group": "P4/mbm", "property": "Bader charges", "method": {"name": "r²SCAN, with Bader's analysis of the density", "program": "our DFT code", "known_error": "In our tests on over 100 crystals, our DFT code's and VASP's mean charges of an element differed by 0.01 e in the median, and by about 0.3 e at most, in perchlorates, where our DFT code's match a calculation with all the electrons."}, "notes": ["A Bader charge is not an oxidation state: in a salt it's usually smaller, and in an alloy it also counts how the atoms share the space.", "Our own script averages the atoms' charges, and gives any maximum of the density on a bond between two like atoms of a non-metal or metalloid to those atoms.", "Electrons between the atoms, as in an electride, count as an atom's unless the density has a maximum there.", "The values leave out spin–orbit coupling."], "values": {"mean_charges_e": {"Cu": 0.29, "Ag": 0.22, "Au": -0.4}, "mean_basin_volumes_Å3": {"Cu": 11.2, "Ag": 17.1, "Au": 19.2}}, "structure": {"cell": {"a": 7.382, "c": 2.857}, "sites": [["Cu", "4g", 0.1207, 0.6207, 0], ["Ag", "2a", 0, 0, 0], ["Au", "4h", 0.3252, 0.8252, 0.5]], "relaxed_in": "r²SCAN", "starting_structure": "a calculated one from the Alexandria database"}, "ground_state": {"method": "r²SCAN", "program": "our DFT code", "energy_above_hull_meV_per_atom": 59, "magnetic_order": "none"}, "run_times": {"this_property": ["Our DFT code, r²SCAN single point with Bader charges (10 atoms, 550 k-points): 38 s on 4 vCPUs (Intel Xeon)."]}}